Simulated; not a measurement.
{"formula": "Fe2CrI8", "space_group": "Cm", "property": "orbital make-up of the electronic states", "method": {"name": "r²SCAN+U+rVV10 (U = 2.5 eV on Fe and 1 eV on Cr), with Löwdin's projections of the states", "program": "our DFT code", "known_error": "In our tests on eleven compounds of Cr to Ni, VASP's U, which acts on other orbitals than our DFT code's, gave the d states 1 to 9 points more of the valence edge, in one made the lowest empty state another band's, and moved the d states' centre up by up to 0.4 eV and the anion's p down by up to 0.6 in the five where those were compared, while another choice of orbitals often changes a share by 10 to 60% of itself."}, "notes": ["Our DFT code projects the states on free atoms' orbitals, made orthogonal by Löwdin's method, and our own script averages over energy, so counts and shares are approximate.", "A shell's centre is the mean energy of the middle 80% of its filled states, over all its element's atoms, and its marks are the means around their 10% and 90% points. Its count includes its share of the bonds, so a formally empty shell has one too.", "Energies are from the valence-band top, and states are counted down to −12 eV, or −17 for Cr 3d and I 5p. A shell may have gaps between its marks, so its centre is a mean and needn't be a level. Weight in a distant band can pull a mark far out, and the centre too.", "The U lowers the filled states of the shell that it acts on and raises the empty ones, so these figures depend on its size.", "The shares of the highest filled and the lowest empty state are means over any states that are degenerate with them. Those within 0.3 eV can differ, since a flatter band nearby can outweigh that state.", "The rest of the states lies in shells that aren't named, such as most elements' outer s, or in no orbital, as between the atoms. Most metals' empty p shells aren't projected on, so their neighbours' counts and shares take in part of that weight.", "These states are calculated without spin–orbit coupling, which would split I 5p.", "The remaining notes are on the crystal's structure and ground state.", "In our tests on five chlorides and bromides, the gap in r²SCAN with a U was up to 1.5 eV too narrow.", "With spin–orbit coupling a gap in r²SCAN+U+rVV10 is usually too narrow, so it needn't be nearer the real one than the gap without.", "r²SCAN+U+rVV10 can choose the wrong magnetic order, or give one to a crystal that really has none.", "With a U, an order of the d orbitals can distort a crystal far more than it really does."], "caution": "The crystal's structure or ground state is in some doubt; see the notes after the results.", "values": {"filled_shells": {"Fe 3d": {"electrons_per_atom": 6.2, "centre_eV": -4.85, "lower_mark_eV": -6.7, "upper_mark_eV": -1.1}, "Cr 3d": {"electrons_per_atom": 4.7, "centre_eV": -2.59, "lower_mark_eV": -3.9, "upper_mark_eV": -1.3}, "I 5p": {"electrons_per_atom": 5.3, "centre_eV": -1.98, "lower_mark_eV": -3.9, "upper_mark_eV": -0.5}}, "shares_within_0.3_eV_of_the_valence_band_top_percent": {"I 5p": 83, "Fe 3d": 14, "Cr 3d": 1, "the rest": 1}, "shares_within_0.3_eV_of_the_conduction_band_bottom_percent": {"Fe 3d": 49, "I 5p": 35, "Cr 3d": 12, "the rest": 3}, "shares_of_the_highest_filled_state_percent": {"I 5p": 92, "Fe 3d": 6, "Cr 3d": 1, "the rest": 1}, "shares_of_the_lowest_empty_state_percent": {"I 5p": 34, "Fe 3d": 32, "Cr 3d": 28, "the rest": 6}}, "structure": {"cell": {"a": 14.458, "b": 8.354, "c": 6.758, "beta": 90.71}, "sites": [["Fe", "2a", 0, 0, 0], ["Fe", "2a", 0.3363, 0, 0.2017], ["Cr", "2a", 0.166, 0, 0.5992], ["I", "2a", 0.33, 0, 0.8107], ["I", "2a", 0.5063, 0, 0.3078], ["I", "2a", 0.8328, 0, 0.9024], ["I", "2a", 0.9977, 0, 0.383], ["I", "4b", 0.0891, 0.2358, 0.8403], ["I", "4b", 0.2384, 0.2354, 0.3675]], "relaxed_in": "r²SCAN+U+rVV10 (U = 2.5 eV on Fe and 1 eV on Cr)", "starting_structure": "a calculated one from the Open Quantum Materials Database"}, "ground_state": {"method": "r²SCAN+U+rVV10", "program": "our DFT code", "energy_above_hull_meV_per_atom": 96, "magnetic_order": "antiferromagnetic"}, "notes_on_the_results": {"notes": ["The remaining notes are on the crystal's structure and ground state.", "The crystal's relaxation began in space group C2/m with 11 atoms in the primitive cell, and didn't keep that symmetry.", "The electrons with a U may settle in several states, and this is the lowest that a search found in this cell.", "The ground state's band edges weren't searched for again with spin–orbit coupling, so its gap with that may be too wide."]}, "run_times": {"this_property": ["Our DFT code, r²SCAN+U+rVV10 single point with density of states (22 atoms, 60 k-points, 224-point k-mesh for the density of states, spin-polarised): 10 min on 16 vCPUs (Intel Xeon)."]}}